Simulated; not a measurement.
{"formula": "Sc5Sb4S", "space_group": "I4/mmm", "property": "phonon spectrum", "method": {"name": "harmonic phonons by finite displacements in r²SCAN", "program": "The DFT code for the forces and phonopy 4.13 for the interpolation, with our own scripts for the force constants and sums", "known_error": "In our tests on crystals that r²SCAN makes metals without moments, the entropy at 298 K was typically 2% from the measured one and at worst 13% too low (13 crystals), the highest optical frequency at Γ, without any longitudinal shift, typically 4% and at worst 14% (14), and the zone's boundary wasn't tested."}, "notes": ["The force constants are from frozen waves at 10 distinct wavevectors, on a superlattice that is at least 11 Å across. The softest waves were calculated again with more k-points.", "The electrons are smeared by 0.15 eV, which weakens any anomaly that comes from the Fermi surface.", "The sums over the modes are given whether or not the crystal survives to each temperature, and leave out anharmonicity, thermal expansion and the electrons' part.", "The k-points can move a metal's low modes far: in our tests a denser mesh raised one by half in one metal, and made a large imaginary one real in another.", "An instability that the Fermi surface causes between the calculated wavevectors could be missed, as could a weak one to a uniform strain.", "The Debye temperature is that of a Debye spectrum with the same mean frequency, and can lie far from the usual one, which rests on the sound waves.", "The dispersion's lines are in the reciprocal axes of the conventional cell, and run from Γ up to the wave that doubles the primitive cell.", "Wavevectors q are in the reciprocal axes of the conventional cell.", "The values leave out spin–orbit coupling."], "values": {"has_imaginary_modes": false, "highest_frequency_cm-1": 301, "optical_frequencies_at_gamma_cm-1": [47, 47, 51, 51, 69, 69, 81, 81, 102, 110, 124, 134, 141, 141, 178, 193, 201, 226, 226, 229, 229, 232, 232, 234, 234, 250, 301], "frequencies_at_zone_boundary_cm-1": {"q = (0, 0, 1)": [28, 28, 28, 28, 62, 62, 64, 65, 65, 65, 80, 80, 88, 141, 141, 143, 153, 173, 193, 200, 225, 225, 228, 228, 232, 232, 235, 235, 250, 301], "q = (1/2, 1/2, 0)": [33, 35, 76, 77, 78, 78, 79, 79, 80, 80, 80, 96, 106, 137, 150, 169, 169, 177, 198, 198, 229, 229, 230, 230, 231, 233, 233, 234, 259, 293], "q = (1/2, 0, 1/2)": [63, 74, 85, 85, 111, 122, 132, 132, 132, 133, 133, 143, 147, 150, 151, 162, 178, 183, 185, 185, 187, 192, 196, 198, 222, 229, 244, 246, 276, 288]}, "dispersion_cm-1": {"(ζ, 0, 0)": {"ζ = 0": [0, 0, 0, 47, 47, 51, 51, 69, 69, 81, 81, 102, 110, 124, 134, 141, 141, 178, 193, 201, 226, 226, 229, 229, 232, 232, 234, 234, 250, 301], "ζ = 1/2": [63, 75, 78, 96, 102, 128, 131, 132, 132, 132, 133, 143, 147, 150, 151, 162, 176, 185, 185, 187, 189, 189, 192, 201, 221, 229, 244, 246, 276, 288], "ζ = 1": [28, 28, 28, 28, 62, 62, 64, 65, 65, 65, 80, 80, 88, 141, 141, 143, 153, 173, 193, 200, 225, 225, 228, 228, 232, 232, 235, 235, 250, 301]}, "(ζ, ζ, 0)": {"ζ = 0": [0, 0, 0, 47, 47, 51, 51, 69, 69, 81, 81, 102, 110, 124, 134, 141, 141, 178, 193, 201, 226, 226, 229, 229, 232, 232, 234, 234, 250, 301], "ζ = 1/4": [38, 56, 58, 67, 69, 71, 76, 100, 110, 125, 128, 140, 143, 144, 152, 152, 164, 180, 187, 194, 206, 210, 220, 221, 230, 231, 233, 234, 262, 293], "ζ = 1/2": [33, 35, 76, 77, 78, 78, 79, 79, 80, 80, 80, 96, 106, 137, 150, 169, 169, 177, 198, 198, 229, 229, 230, 230, 231, 233, 233, 234, 259, 293]}, "(0, 0, ζ)": {"ζ = 0": [0, 0, 0, 47, 47, 51, 51, 69, 69, 81, 81, 102, 110, 124, 134, 141, 141, 178, 193, 201, 226, 226, 229, 229, 232, 232, 234, 234, 250, 301], "ζ = 1/2": [15, 15, 33, 39, 39, 57, 57, 67, 67, 81, 81, 92, 95, 134, 141, 141, 146, 176, 194, 199, 226, 226, 229, 229, 232, 232, 235, 235, 250, 301], "ζ = 1": [28, 28, 28, 28, 62, 62, 64, 65, 65, 65, 80, 80, 88, 141, 141, 143, 153, 173, 193, 200, 225, 225, 228, 228, 232, 232, 235, 235, 250, 301]}}, "density_of_states": {"bin_width_cm-1": 20, "percent_of_modes": [0, 1, 5, 9, 11, 8, 10, 9, 5, 10, 8, 16, 2, 3, 3, 0]}, "mean_frequency_cm-1": 157, "mean_frequency_by_element_cm-1": {"Sc": 176, "Sb": 125, "S": 190}, "debye_temperature_of_the_mean_frequency_K": 301, "widest_gap_cm-1": 12, "branch_groups": [{"branches": 29, "range_cm-1": [0, 276], "kinetic_energy_percent": {"Sc": 51, "Sb": 41}}, {"branches": 1, "range_cm-1": [288, 301], "kinetic_energy_percent": {"S": 77, "Sc": 22}}], "zero_point_energy_meV_per_atom": 29.2, "vibrational_free_energy_meV_per_atom": {"50 K": 29, "100 K": 24, "200 K": 4, "298 K": -28, "600 K": -168, "1000 K": -413}, "vibrational_entropy_J_per_K_mol_atoms": {"50 K": 4.1, "100 K": 12.5, "200 K": 26.2, "298 K": 35.3, "600 K": 52.2, "1000 K": 64.9}, "isochoric_heat_capacity_J_per_K_mol_atoms": {"50 K": 7.9, "100 K": 16.4, "200 K": 22.1, "298 K": 23.6, "600 K": 24.6, "1000 K": 24.8}, "isochoric_specific_heat_at_298_K_J_per_g_K": 0.317, "mean_on_site_force_constant_N_per_m": {"Sc": 95, "Sb": 131, "S": 77}, "rms_displacement_along_one_axis_at_298_K_Å": {"Sc": 0.118, "Sb": 0.082, "S": 0.107}, "rms_displacement_along_one_axis_at_0_K_Å": {"Sc": 0.053, "Sb": 0.036, "S": 0.057}, "rms_displacement_by_axis_at_298_K_Å": {"Sc": {"c": 0.094, "perpendicular to c": 0.129}, "Sb": {"c": 0.083, "perpendicular to c": 0.081}, "S": {"c": 0.079, "perpendicular to c": 0.119}}}, "structure": {"cell": {"a": 4.088, "c": 28.708}, "sites": [["Sc", "2a", 0, 0, 0], ["Sc", "4e", 0, 0, 0.2011], ["Sc", "4e", 0, 0, 0.4087], ["Sb", "4e", 0, 0, 0.0985], ["Sb", "4e", 0, 0, 0.3035], ["S", "2b", 0, 0, 0.5]], "relaxed_in": "r²SCAN", "starting_structure": "a calculated one from the Alexandria database"}, "ground_state": {"method": "r²SCAN", "program": "dft", "energy_above_hull_meV_per_atom": 55, "magnetic_order": "none"}, "notes_on_the_results": {"notes": ["The zone's boundary is listed only where a wave doubles the cell. The softest mode there has 73% of its kinetic energy on Sb and 27% on Sc, and moves the atoms mostly perpendicular to c."]}, "run_times": {"this_property": ["r²SCAN single point (10 atoms, 576 k-points): 47 s on 4 vCPUs (Intel Xeon).", "r²SCAN single point, 81 runs: from 16 s (10 atoms, 1,024 k-points) to 8.4 min (40 atoms, 144 k-points) on 16 vCPUs, summing to 4.5 h.", "phonopy, phonon spectrum and thermal properties from given force constants (10 atoms): 1 s on 4 vCPUs (AMD EPYC).", "phonopy, phonon density of states from given force constants (10 atoms): 1 s on 4 vCPUs (AMD EPYC).", "phonopy, phonon dispersion from given force constants (10 atoms): 1 s on 4 vCPUs (AMD EPYC).", "Together these used 72 vCPU-hours."]}}